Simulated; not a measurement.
{"title": "On chlorinated monoclinic HfO₂(-111), with 9.2 Cl per nm², one Hf atom takes 4 hfac in exchange for the surface's halide", "sort": "ligand exchange", "process": "A model of a step in thermal atomic layer etching. Materials and reagents are varied systematically, so this pair needn't be a known or workable etch.", "surface": "chlorinated monoclinic HfO₂(-111), with 9.2 Cl per nm². The reacting atom is one of the top Hf atoms, chosen for its bonds to Cl. As prepared it has 4 O and 3 Cl as neighbours, of which no Cl is terminal. But the starting surface here is a rebuilt form that a search found, 0.76 eV below the prepared one in r²SCAN+rVV10, in which the Hf atom has already come out onto the surface, 3.2 Å from its site, and has 5 Cl and 1 O as neighbours. Some O and Cl have also changed sites.", "notation": "Each energy is that of its equation's right side less the left, so it's negative where energy is released. What isn't in square brackets is a gas. hfac is hexafluoroacetylacetonate.", "series": [{"series": "On surfaces of HfO₂ that end in a halide, a metal atom takes 4 hfac in exchange for the surface's halide", "what_changes": "the face or the site", "here": "chlorinated monoclinic HfO₂(-111), with 9.2 Cl per nm²"}, {"series": "On chlorinated monoclinic HfO₂(-111), with 9.2 Cl per nm², one Hf atom takes 4 of an anionic ligand in exchange for the surface's halide", "what_changes": "the ligand", "here": "hfac"}, {"series": "On chlorinated monoclinic HfO₂(-111), with 9.2 Cl per nm², one Hf atom takes one hfac after another", "what_changes": "their number", "here": 4}, {"series": "On chlorides, heavier halides and chlorinated surfaces, a metal atom takes as many hfac as its valence", "what_changes": "the surface", "here": "chlorinated monoclinic HfO₂(-111), with 9.2 Cl per nm²"}], "method": {"slab": "The slab was cut from the bulk crystal, with 3 trilayers, of which the lowest is held. Some of the top layer's O were each exchanged for two Cl, at places that were sought with the learned potential PET-MAD and ranked in r²SCAN+rVV10. Its back has the same ending, which is held too. For this record DFT relaxed all but the 42 held atoms of the slab's 120 (Hf₃₆O₆₀Cl₂₄), in a periodic cell of 11.87 by 12.09 Å at 114° (1.31 nm²) that is 30 Å high.", "dft": "Plane-wave PAW DFT in our DFT code, with a cutoff of 570 eV (around which the plane waves fade out), the Γ point alone, Gaussian smearing of 0.02 eV and a dipole correction. Each gas is one molecule in a box, at the same cutoff. Structures were converged on r²SCAN+rVV10's own forces, to 0.03 eV/Å unless a doubt says otherwise, by our optimiser, in which a learned potential only chooses the next point. Each energy is then a single point with a search for lower electronic states, magnetic ones included. The values in HSE06-D3(BJ), rev-vdW-DF2, RPBE and ωB97M-V are such single points on r²SCAN+rVV10's structures, and not those methods' own minima or saddles. RPBE has no dispersion term, so can put a state that dispersion binds, as it does a large adsorbed molecule, far too high.", "search": "Each changed surface was searched with the potential PET-MAD-S 1.6, learned from r²SCAN without spin, with D3(BJ) added, in 288 to 528 relaxations from random starts, short hot dynamics, ligands placed anew and hops of anions. Only forms in which every ligand is whole and bonded to the reacting atom, and no other metal atom has moved by over 1.6 Å, were counted. Those counts include a deeper search, from new starts and with more moves of anions, for the starting surface, the surface with 3 hfac on its Hf atom and 3 Cl fewer, the surface with 4 hfac on its Hf atom and 4 Cl fewer and the surface without its Hf atom and 4 Cl. The prepared surface stays the start unless DFT puts another form over 0.1 eV lower. The vacancy was also searched without the limit on moves, which gained 0.1 eV at most. More starts were then made from these states' forms and their relatives' (with other ligands, or more or fewer, on this slab or a like one), and most were first relaxed and ranked with a second learned potential. Such a start led DFT to the given form of [the starting surface], [the surface with 3 hfac on its Hf atom and 3 Cl fewer] and [the surface with 4 hfac on its Hf atom and 4 Cl fewer]. This record's counts and times leave out that ranking, and the starts that weren't kept. Molecules' shapes and spins were searched with the learned potential OrbMol-v2. DFT relaxed the lowest one or few of each, and its own lowest is given. A lower form may exist."}, "known_errors": ["This sort missed our check against the temperatures at which chlorosilanes and TiCl₄ begin to etch fluoride powders, which tests only an order. Over 17 cases, the energy of an atom's whole removal from one flat face in r²SCAN+rVV10 put 28 of 38 like pairs (74%) in the measured order, where the mark was 75% and chance gives 50%. Those cases rest on seven slabs, and no other ligand or sort of surface was tested.", "A search with twice the effort and another seed led DFT to a form of one of the changed surfaces over 0.1 eV lower in 11 of 46 repeated cases (by up to 1.33 eV). Those repeats were made without any deeper search. On halides, slabs with 1.5 to 2.1 times the atoms changed 12 cases' energies by 0.076 eV on average (2.1% of their mean size), and by at most 0.22. VASP, on the same structures and where it found the same total moments, changed 26 cases' energies by 0.035 eV on average (1.3% of their mean size), and by at most 0.18. A finer k-mesh changed 24 cases' energies by 0.007 eV on average (0.2% of their mean size), and by at most 0.08.", "With two or more ligands on the atom, one search alone can miss a far lower form. ", "Molecules and crystals passed our check of the changes between like cases, against measured or tabulated enthalpies, which include the vibrations that these energies lack. r²SCAN+rVV10's mean errors, with their shares of the enthalpies' mean size, were 0.17 eV (5%) for 19 sublimations of halides, 0.10 eV (9%) for 13 gaseous dimers and adducts, 0.31 eV (33%) for 9 gas reactions that each exchange two to four F for Cl (half of it from InF₃ alone) and 0.33 eV (35%) for 4 reactions that form gaseous acetylacetonates. In the first two groups its values mostly lie above the enthalpies. On r²SCAN+rVV10's structures the four shares were 4, 8, 50 and 52% in HSE06-D3(BJ); 11, 10, 39 and 46% in rev-vdW-DF2; 43, 42, 41 and 53% in RPBE; 4, 5, 35 and 24% in ωB97M-V.", "Energies are electronic ones, extrapolated to no smearing, with no zero-point, thermal or entropy terms and no spin–orbit coupling. They hold for this slab and coverage, and the slab's size wasn't varied for this case.", "These are differences between minima. No barrier was calculated, nor any decomposition of the ligands, and each gas is the one written molecule, though some would condense or form larger ones."], "doubts": ["Its Cl are crowded, as close as about 3 Å, so taking one off also releases strain.", "Some of these results are doubtful; see the notes after them."], "values": [{"quantity": "energy to take up the last ligand from its acid", "definition": "[the surface with 3 hfac on its Hf atom and 3 Cl fewer] + Hhfac → [the surface with 4 hfac on its Hf atom and 4 Cl fewer] + HCl", "eV": {"r²SCAN+rVV10": -0.19, "HSE06-D3(BJ)": 0.23, "rev-vdW-DF2": -0.04, "RPBE": 0.62, "ωB97M-V": -0.22}, "agreement": "The 4 methods with dispersion disagree on the sign, and span 0.45 eV, at least twice the size of r²SCAN+rVV10's value. RPBE, without dispersion, has the opposite sign to r²SCAN+rVV10."}, {"quantity": "energy for the atom to leave with its ligands", "definition": "[the surface with 4 hfac on its Hf atom and 4 Cl fewer] → [the surface without its Hf atom and 4 Cl] + Hf(hfac)₄", "eV": {"r²SCAN+rVV10": 1.85, "HSE06-D3(BJ)": 1.54, "rev-vdW-DF2": 1.29, "RPBE": -1.41, "ωB97M-V": 2.0}, "agreement": "The 4 methods with dispersion agree on the sign, and span 0.71 eV, or 38% of r²SCAN+rVV10's value. RPBE, without dispersion, has the opposite sign to r²SCAN+rVV10."}, {"quantity": "energy for the atom to leave as its plain halide", "definition": "[the starting surface] → [the surface without its Hf atom and 4 Cl] + HfCl₄", "eV": {"r²SCAN+rVV10": 2.27, "HSE06-D3(BJ)": 2.53, "rev-vdW-DF2": 1.85, "RPBE": 0.02, "ωB97M-V": 2.51}, "agreement": "The 4 methods with dispersion agree on the sign, and span 0.68 eV, or 30% of r²SCAN+rVV10's value."}, {"quantity": "energy of the whole removal from this site", "definition": "[the starting surface] + 4 Hhfac → [the surface without its Hf atom and 4 Cl] + Hf(hfac)₄ + 4 HCl", "eV": {"r²SCAN+rVV10": 0.78, "HSE06-D3(BJ)": 1.51, "rev-vdW-DF2": 0.71, "ωB97M-V": 0.78}}], "notes": ["In the search for the surface with 3 hfac on its Hf atom and 3 Cl fewer, the learned potential met a form 0.21 eV below the given one, in which a ligand was no longer bonded to the reacting atom, and which DFT didn't calculate. That form was passed over, so the state may be metastable.", "With 3 hfac, the Hf atom has moved 2.6 Å from its place in the rebuilt surface, and is already partly removed.", "With 4 hfac, the Hf atom has moved 4.2 Å from its place in the rebuilt surface, and is already partly removed.", "Around the vacancy, 1 of the surface's own O has changed site. That state's energy includes this, on which the methods can differ much."], "states": {"about": "All of these are r²SCAN+rVV10's, unless a key names another method. An atom's number is its place in the cell, and a bonded neighbour is any atom within about 1.3 times the sum of the covalent radii. A slab's gap and edges are those of the whole thin slab at its k-points, surface states and underside included, so they aren't the material's own. Where a molecule has no bound empty level, its LUMO is a state of its box. The dipole is the whole cell's, and is positive where its positive end is on top. Numbers differ from state to state. Positions are those of the reacting atom, its ligands and their bonded neighbours, or of the atoms around a vacancy, with the vacuum along +z.", "each": [{"state": "the starting surface", "formula": "Hf₃₆O₆₀Cl₂₄", "other_starts_relaxed_by_dft_lie_higher_by_eV": [0.72, 0.72, 0.75, 0.76], "bonded_neighbours_Å": {"Hf107": "O104 2.06, Cl109 2.29, Cl110 2.34, Cl120 2.50, Cl114 2.52, Cl116 2.86"}, "bonds_that_tie_it_to_the_surface_Å": {"Hf107": [2.06, 2.5, 2.52, 2.86]}, "bader_charges_e": {"Hf107": 2.5}, "gap_eV": {"r²SCAN+rVV10": 3.55, "HSE06-D3(BJ)": 4.51}, "band_edges_from_the_vacuum_eV": {"r²SCAN+rVV10": {"highest_filled": -7.9, "lowest_empty": -4.36}, "HSE06-D3(BJ)": {"highest_filled": -8.5, "lowest_empty": -4.0}}, "dipole_e_Å": -0.1, "positions_Å": "O104 6.71 9.08 15.71; Hf107 6.29 8.54 17.65; Cl109 7.94 8.76 19.23; Cl110 4.61 7.65 19.00; Cl114 7.03 6.25 16.92; Cl116 3.93 8.69 16.04; Cl120 5.54 10.93 17.63"}, {"state": "the surface with 3 hfac on its Hf atom and 3 Cl fewer", "formula": "Hf₃₆C₁₅H₃O₆₆Cl₂₁F₁₈", "other_starts_relaxed_by_dft_lie_higher_by_eV": [0.12, 0.24, 0.26, 2.52, 2.52, 2.64, 2.66], "bonded_neighbours_Å": {"Hf107": "O146 2.09, O132 2.10, O118 2.14, O130 2.15, O158 2.16, O144 2.17, Cl112 2.42"}, "bonds_that_tie_it_to_the_surface_Å": {"Hf107": [2.42]}, "ligands'_bonds_to_metal_atoms_Å": ["hfac: O118–Hf107 2.14, O130–Hf107 2.15", "hfac: O132–Hf107 2.10, O144–Hf107 2.17", "hfac: O146–Hf107 2.09, O158–Hf107 2.16"], "rise_from_its_starting_place_Å": 1.6, "bader_charges_e": {"Hf107": 2.75, "O118": -1.22, "O130": -1.21, "O132": -1.22, "O144": -1.2, "O146": -1.22, "O158": -1.21, "sum over the ligands": -2.11}, "gap_eV": {"r²SCAN+rVV10": 2.28, "HSE06-D3(BJ)": 3.2}, "dipole_e_Å": 0.88}, {"state": "the surface with 4 hfac on its Hf atom and 4 Cl fewer", "formula": "Hf₃₆C₂₀H₄O₆₈Cl₂₀F₂₄", "other_starts_relaxed_by_dft_lie_higher_by_eV": [0.14, 0.15, 0.5, 2.75, 2.88, 2.92, 3.91], "bonded_neighbours_Å": {"Hf107": "8 O at 2.15 to 2.20"}, "bonds_that_tie_it_to_the_surface_Å": {"Hf107": "none"}, "ligands'_bonds_to_metal_atoms_Å": ["hfac: O117–Hf107 2.16, O129–Hf107 2.17", "hfac: O131–Hf107 2.15, O143–Hf107 2.17", "hfac: O145–Hf107 2.17, O157–Hf107 2.18", "hfac: O159–Hf107 2.20, O171–Hf107 2.16"], "rise_from_its_starting_place_Å": 3.03, "bader_charges_e": {"Hf107": 2.82, "O117": -1.21, "O129": -1.21, "O131": -1.21, "O143": -1.21, "O145": -1.2, "O157": -1.22, "O159": -1.2, "O171": -1.2, "sum over the ligands": -2.9}, "gap_eV": {"r²SCAN+rVV10": 2.73, "HSE06-D3(BJ)": 3.67}, "band_edges_from_the_vacuum_eV": {"r²SCAN+rVV10": {"highest_filled": -7.1, "lowest_empty": -4.38}, "HSE06-D3(BJ)": {"highest_filled": -7.71, "lowest_empty": -4.04}}, "dipole_e_Å": 0.54, "positions_Å": "Hf101 5.33 10.61 14.83; Hf102 -1.10 6.94 14.86; Hf107 3.84 7.08 20.68; O117 4.69 5.83 22.22; C118 5.67 5.96 23.00; C119 6.12 4.64 23.63; F120 5.15 4.15 24.40; F121 7.22 4.79 24.38; F122 6.39 3.75 22.67; C123 6.30 7.15 23.33; C124 5.79 8.35 22.83; C125 6.39 9.69 23.28; F126 5.47 10.41 23.92; F127 6.80 10.38 22.21; F128 7.44 9.52 24.09; O129 4.84 8.47 22.01; H130 7.13 7.16 24.02; O131 4.16 8.80 19.41; C132 5.18 9.44 19.06; C133 4.92 10.88 18.59; F134 5.57 11.13 17.40; F135 3.64 11.13 18.41; F136 5.42 11.75 19.47; C137 6.50 9.01 19.11; C138 6.77 7.75 19.64; C139 8.24 7.32 19.81; F140 8.67 7.78 21.00; F141 9.04 7.86 18.87; F142 8.38 6.01 19.80; O143 5.94 6.94 20.11; H144 7.30 9.63 18.73; O145 4.16 5.18 19.67; C146 3.63 4.06 19.80; C147 4.31 2.89 19.07; F148 3.41 2.11 18.45; F149 5.19 3.31 18.15; F150 4.97 2.13 19.96; C151 2.51 3.73 20.57; C152 1.89 4.69 21.38; C153 0.65 4.29 22.18; F154 0.88 4.44 23.49; F155 0.27 3.03 21.96; F156 -0.37 5.10 21.85; O157 2.23 5.89 21.53; H158 2.13 2.72 20.56; O159 2.29 6.93 19.13; C160 1.08 7.26 19.15; C161 0.18 6.43 18.23; F162 -0.57 7.20 17.38; F163 0.90 5.60 17.49; F164 -0.69 5.70 18.94; C165 0.47 8.20 19.97; C166 1.20 8.79 21.00; C167 0.56 9.92 21.82; F168 0.48 9.56 23.11; F169 -0.68 10.21 21.40; F170 1.30 11.02 21.74; O171 2.37 8.50 21.37; H172 -0.56 8.46 19.82"}, {"state": "Hhfac", "formula": "C₅H₂O₂F₆", "bonded_neighbours_Å": {"H1": "O14 1.01"}, "bader_charges_e": {"H1": 0.65, "O14": -1.16}}, {"state": "HCl", "formula": "HCl", "bonded_neighbours_Å": {"H1": "Cl2 1.28"}, "bader_charges_e": {"H1": 0.29, "Cl2": -0.29}}, {"state": "the surface without its Hf atom and 4 Cl", "formula": "Hf₃₅O₆₀Cl₂₀", "other_starts_relaxed_by_dft_lie_higher_by_eV": [0.0, 0.34, 0.34, 0.5], "bonded_neighbours_Å": {"Cl115": "Hf94 2.48, Hf101 2.60", "O104": "Hf88 1.93, Hf101 1.98", "Hf101": "O104 1.98, O98 1.98, O77 2.00, O93 2.15, O87 2.29, Cl115 2.60", "Hf94": "O99 2.06, O85 2.11, O82 2.12, O93 2.16, O73 2.22, Cl115 2.48, Cl111 2.68", "Cl108": "Hf59 2.53, Hf89 2.55", "Cl109": "Hf95 2.54, Hf100 2.62", "Hf89": "O105 2.04, O80 2.05, O85 2.20, O83 2.25, O71 2.34, Cl114 2.38, Cl108 2.55", "Hf88": "O104 1.93, O84 2.08, O92 2.14, O79 2.20, O72 2.24, O87 2.26, Cl113 2.69"}, "gap_eV": {"r²SCAN+rVV10": 3.48, "HSE06-D3(BJ)": 4.45}, "dipole_e_Å": 0.34, "positions_Å": "Hf88 2.24 9.04 14.48; Hf89 7.80 5.41 14.71; Hf94 8.46 9.37 14.71; Hf101 5.12 10.62 14.81; O104 3.85 9.27 15.52; Cl108 5.81 6.82 13.96; Cl109 3.71 5.14 16.27; Cl115 6.57 9.03 16.29"}, {"state": "Hf(hfac)₄", "formula": "HfC₂₀H₄O₈F₂₄", "bonded_neighbours_Å": {"Hf1": "8 O at 2.14 to 2.18"}, "bader_charges_e": {"Hf1": 2.82, "O2": -1.21, "O14": -1.21, "O16": -1.21, "O28": -1.21, "O30": -1.21, "O42": -1.21, "O44": -1.21, "O56": -1.21}, "homo_lumo_gap_eV": {"r²SCAN+rVV10": 3.03, "HSE06-D3(BJ)": 3.87}, "positions_Å": "Hf1 10.50 10.59 11.05; O2 10.98 11.25 9.06; C3 10.58 12.19 8.31; C4 11.46 12.40 7.08; F5 11.48 11.29 6.33; F6 12.71 12.67 7.45; F7 11.02 13.41 6.31; C8 9.46 12.98 8.52; C9 8.63 12.72 9.60; C10 7.36 13.55 9.81; F11 6.29 12.75 9.90; F12 7.15 14.42 8.83; F13 7.46 14.23 10.96; O14 8.81 11.84 10.49; H15 9.20 13.76 7.81; O16 12.65 10.56 11.10; C17 13.51 9.81 10.58; C18 14.95 10.22 10.93; F19 15.86 9.42 10.38; F20 15.12 10.20 12.26; F21 15.18 11.47 10.50; C22 13.30 8.70 9.77; C23 12.00 8.29 9.46; C24 11.79 7.05 8.59; F25 11.10 6.13 9.29; F26 12.94 6.49 8.19; F27 11.08 7.37 7.51; O28 10.93 8.83 9.84; H29 14.14 8.14 9.39; O30 8.74 9.37 11.09; C31 8.42 8.32 11.71; C32 7.01 7.81 11.37; F33 6.70 6.69 12.02; F34 6.93 7.57 10.05; F35 6.11 8.75 11.68; C36 9.19 7.62 12.63; C37 10.48 8.05 12.95; C38 11.32 7.25 13.96; F39 12.44 6.82 13.36; F40 10.67 6.18 14.44; F41 11.67 8.03 14.98; O42 11.08 9.05 12.49; H43 8.80 6.73 13.10; O44 11.18 12.63 11.40; C45 10.82 13.55 12.17; C46 11.42 14.92 11.81; F47 10.98 15.29 10.60; F48 11.08 15.87 12.69; F49 12.75 14.84 11.76; C50 9.95 13.44 13.25; C51 9.45 12.19 13.58; C52 8.55 12.02 14.82; F53 8.34 13.18 15.45; F54 9.13 11.18 15.68; F55 7.37 11.52 14.46; O56 9.66 11.11 12.97; H57 9.70 14.30 13.84"}, {"state": "HfCl₄", "formula": "HfCl₄", "bonded_neighbours_Å": {"Hf1": "Cl5 2.30, Cl4 2.30, Cl2 2.30, Cl3 2.30"}, "bader_charges_e": {"Hf1": 2.39, "Cl5": -0.6}}]}, "notes_on_the_results": {"doubts": ["In the surface with 3 hfac on its Hf atom and 3 Cl fewer the ligands come within 2.7 Å of their periodic images, so its energy is that of a crowded layer.", "In the surface with 4 hfac on its Hf atom and 4 Cl fewer the ligands come within 2.5 Å of their periodic images, so its energy is that of a crowded layer."]}, "run_times": ["r²SCAN+rVV10 relaxation in our DFT code, with the learned potential PET-MAD choosing the steps, 33 runs (115 to 172 atoms): 49 to 304 s each on 16 vCPUs (AMD EPYC, AMD EPYC 9755, Intel Xeon).", "r²SCAN+rVV10 single point in our DFT code, with a search for lower electronic states, 33 runs (115 to 172 atoms): 109 to 738 s each on 16 vCPUs (AMD EPYC, AMD EPYC 9755, Intel Xeon).", "search for low forms with the learned potential PET-MAD and D3(BJ), 10 runs (115 to 172 atoms): 2,349 to 6,883 s each on 16 vCPUs (AMD EPYC, Intel Xeon).", "search for low forms with the learned potential PET-MAD and D3(BJ), 3 runs (115 to 120 atoms): 1,703 to 2,134 s each on 32 vCPUs (AMD EPYC, Intel Xeon).", "rev-vdW-DF2 single point in our DFT code, with a search for lower electronic states, 5 runs (115 to 172 atoms): 59 to 218 s each on 16 vCPUs (AMD EPYC, AMD EPYC 9755).", "RPBE single point in our DFT code, with a search for lower electronic states, 5 runs (115 to 172 atoms): 42 to 210 s each on 16 vCPUs (AMD EPYC, AMD EPYC 9755).", "HSE06-D3(BJ) single point in our DFT code, with a search for lower electronic states, 3 runs (120 to 172 atoms): 22 to 29 s each on one H100.", "ωB97M-V single point in our DFT code, with a search for lower electronic states, 3 runs (120 to 172 atoms): 77 to 86 s each on one H100.", "search for a molecule's low forms with the learned potential OrbMol-v2, 4 runs (2 to 57 atoms): 9 to 1,198 s each on 8 vCPUs (AMD EPYC, Intel Xeon).", "r²SCAN+rVV10 relaxation of a molecule in our DFT code, with the learned potential OrbMol-v2 choosing the steps, 4 runs (2 to 57 atoms): 13 to 90 s each on 16 vCPUs (AMD EPYC).", "r²SCAN+rVV10 single point of a molecule in our DFT code, with a search for lower electronic states, 2 runs (15 to 57 atoms): 29 to 119 s each on 16 vCPUs (AMD EPYC).", "rev-vdW-DF2 single point of a molecule in our DFT code, with a search for lower electronic states, 2 runs (15 to 57 atoms): 20 to 66 s each on 16 vCPUs (AMD EPYC).", "RPBE single point of a molecule in our DFT code, with a search for lower electronic states, 2 runs (15 to 57 atoms): 13 to 42 s each on 16 vCPUs (AMD EPYC).", "HSE06-D3(BJ) single point of a molecule in our DFT code, with a search for lower electronic states, 2 runs (15 to 57 atoms): 19 to 21 s each on one H200.", "ωB97M-V single point of a molecule in our DFT code, with a search for lower electronic states, 2 runs (5 to 15 atoms): 16 to 22 s each on one H200.", "r²SCAN+rVV10 single point of a molecule in our DFT code, with a search for lower electronic states, 2 runs (2 to 5 atoms): 37 to 41 s each on 8 vCPUs (AMD EPYC).", "rev-vdW-DF2 single point of a molecule in our DFT code, with a search for lower electronic states, 2 runs (2 to 5 atoms): 21 to 23 s each on 8 vCPUs (AMD EPYC).", "RPBE single point of a molecule in our DFT code, with a search for lower electronic states, 2 runs (2 to 5 atoms): 9 to 12 s each on 8 vCPUs (AMD EPYC).", "HSE06-D3(BJ) single point of a molecule in our DFT code, with a search for lower electronic states (2 atoms): 17 s on 8 vCPUs (AMD EPYC).", "ωB97M-V single point of a molecule in our DFT code, with a search for lower electronic states (2 atoms): 60 s on 8 vCPUs (AMD EPYC).", "HSE06-D3(BJ) single point in our DFT code, with a search for lower electronic states (115 atoms): 23 s on one H200.", "ωB97M-V single point in our DFT code, with a search for lower electronic states (115 atoms): 60 s on one H200.", "ωB97M-V single point of a molecule in our DFT code, with a search for lower electronic states (57 atoms): 55 s on one H100.", "HSE06-D3(BJ) single point of a molecule in our DFT code, with a search for lower electronic states (5 atoms): 12 s on one H100.", "HSE06-D3(BJ) single point in our DFT code, with a search for lower electronic states (115 atoms): 547 s on 16 vCPUs (AMD EPYC).", "ωB97M-V single point in our DFT code, with a search for lower electronic states (115 atoms): 2,744 s on 16 vCPUs (AMD EPYC)."]}